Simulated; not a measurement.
{"formula": "Sc5Fe2Ag", "space_group": "I4/mcm", "property": "relaxed structure and formation energy", "method": {"name": "r²SCAN", "program": "dft", "known_error": "On magnetic metals in our tests, it missed measured formation enthalpies by 0.08 eV per atom and volumes by 2% on average. Its competing phases and elements may have used any of our builds. Put on one zero, their energies agreed within 0.13 meV per atom in nine of ten, but about one magnetic run in fifty ended in another state."}, "notes": ["A learned potential took the relaxation's first steps, and DFT finished it. No distortion of lower symmetry was looked for, except any that an order of spins or orbitals brings, so the crystal may be unstable against one.", "The hull is built from a list of measured and predicted phases of these elements, in the same method. Most of those were relaxed by a learned potential and then loosely by DFT, which in a few left the potential's cell as it was.", "In our tests the cohesive energies of 22 transition metals missed by 0.4 eV per atom on average, and a compound carries its elements' errors in proportion.", "The states at the Fermi level are averaged over about 0.1 eV.", "A label such as Sc1 counts that element's sites, in the structure's order.", "The formation energy is relative to hcp Sc (ferromagnetic in r²SCAN, unlike the real metal; the moments lower that metal by about 40 meV per Sc atom), ferromagnetic bcc Fe and fcc Ag.", "Our list of phases has no other structure of this formula, so none was compared.", "r²SCAN puts the magnetic metals Cr, Fe and Co too low in energy beside many of their compounds, so one that has been made can seem unstable, most of all where that element is among its competing phases. In our tests, the formation energies of CoSb, Co₂P, Zr₂Co, HfCo₂, FeGe, FeSi and Cr₃Si lay about 0.1 to 0.2 eV per atom above measured ones, but those of Pt's alloys with Cr or Fe (CrPt₃, FePt, FePt₃ and Fe₃Pt) lay about as far below.", "r²SCAN can give a metal moments that are too large, or that the real one lacks, and can choose the wrong order."], "values": {"formation_energy_eV_per_atom": -0.057, "energy_above_hull_meV_per_atom": 78, "cohesive_energy_eV_per_atom": 4.1, "band_gap_eV": 0.0, "states_at_fermi_level_per_eV_per_atom": 0.87, "unenhanced_sommerfeld_coefficient_mJ_per_K2_per_mol_of_atoms": 2.06, "density_g_per_cm3": 4.6, "volume_Å3_per_atom": 20.06, "magnetic_order": "ferromagnetic", "kind_of_order_is_decided_in_this_method": true, "net_moment_μB_per_formula_unit": 1.39, "dimensions_of_bonding": 3, "is_polar": false, "nearest_neighbours_Å": {"Fe–Fe": 2.44, "Sc–Fe": 2.69, "Sc–Ag": 3.03}, "neighbours": {"Sc1": "4 Fe at 2.90 Å, 2 Ag at 3.04 Å and 8 Sc at 3.21 Å", "Sc2": "3 Fe (2 at 2.69 and 1 at 2.81 Å), 2 Ag at 3.03 Å and 7 Sc at 3.21 to 3.58 Å", "Fe": "1 Fe at 2.44 Å and 8 Sc (4 at 2.69, 2 at 2.81 and 2 at 2.90 Å)", "Ag": "10 Sc (8 at 3.03 and 2 at 3.04 Å)"}, "lowest_mixture_of_other_formulas": [{"formula": "Sc2Ag", "space_group": "Fd-3m", "share_of_atoms": 0.375, "formation_energy_eV_per_atom": -0.195, "structure_is_from": "Alexandria"}, {"formula": "ScFe2", "space_group": "Fd-3m", "share_of_atoms": 0.375, "formation_energy_eV_per_atom": -0.164, "structure_is_from": "the Materials Project"}, {"formula": "Sc", "share_of_atoms": 0.25}], "energy_above_that_mixture_meV_per_atom": 78}, "structure": {"cell": {"a": 7.264, "c": 12.167}, "sites": [["Sc", "4c", 0, 0, 0], ["Sc", "16l", 0.1636, 0.6636, 0.1402], ["Fe", "8h", 0.3812, 0.8812, 0], ["Ag", "4a", 0, 0, 0.25]], "relaxed_in": "r²SCAN", "before_relaxation": {"source": "a guess, made by putting other elements into a known structure and scaling its cell", "space_group": "I4/mcm", "cell": {"a": 6.943, "c": 13.135}, "sites": [["Sc", "4c", 0, 0, 0], ["Sc", "16l", 0.1733, 0.6733, 0.1379], ["Fe", "8h", 0.388, 0.888, 0], ["Ag", "4a", 0, 0, 0.25]]}}, "run_times": {"relaxation_and_ground_state": ["The learned potential PET-OMat, first guess at the structure, which DFT may not use (16 atoms): 9 s on 4 vCPUs (AMD EPYC).", "r²SCAN single point, 4 runs (16 atoms, spin-polarised): from 55 s to 1.9 min (both of those: 5×5×5 k-mesh, light settings) on 4 vCPUs (Intel Xeon), summing to 5.1 min.", "r²SCAN relaxation, 9 runs (spin-polarised): from 17 s (16 atoms, 5×5×5 k-mesh, 5 steps) to 3.8 min (64 atoms, 32 k-points, 11 steps) on 16 vCPUs, summing to 15 min.", "r²SCAN single point, 3 runs (16 atoms, light settings): from 16 s (5×5×5 k-mesh) to 49 s (128 k-points, spin-polarised) on 4 vCPUs (Intel Xeon), summing to 1.8 min.", "r²SCAN single point, 17 runs (spin-polarised): from 8 s (16 atoms, 5×5×5 k-mesh, light settings) to 4.0 min (64 atoms, 72 k-points) on 16 vCPUs, summing to 12 min.", "r²SCAN single point with band energies (16 atoms, 288 k-points, bands at 94 k-points, spin-polarised): 27 s on 16 vCPUs (AMD EPYC).", "Together these used 7.9 vCPU-hours."]}}